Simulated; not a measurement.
{"material": "amorphous Ti₀.₉Ca₀.₁O₁.₉ on GaN", "family": "amorphous insulators on GaN and silicon carbide", "design": {"channel": "GaN", "host": "Ti", "guest": "Ca", "share": 0.1, "nitrogen": 0}, "what": "one periodic stack of amorphous Ti₀.₉Ca₀.₁O₁.₉ and GaN(0001), with two interfaces", "formula": "Ca4Ga120Ti34H18N120O81", "method": "Quenched from the melt with the learned potential PET-MAD, and partly relaxed in r²SCAN with the channel's inner planes held. The barriers use this stack's line-up, HSE06 edges for the channel, and dielectric-dependent PBE0 edges for the vibrating glass. The channel is two mirrored halves, whose backs are capped with hydrogen and face each other across a gap.", "check_against_measurements": {"summary": "Barriers for holes were compared with 18 photoemission values from three groups, mostly of simple oxides on GaN. A change of insulator within one group's values was 0.63 eV off, against 1.03 eV for predicting no change, but among the metal oxides alone it was hardly better than predicting no change. Barriers for electrons failed the same check (1.6 eV off, no better than no change), and oxynitrides, the interface's own dipole and the other properties are unchecked.", "properties": {"barrier for holes": {"bar": "missed, with an error in a change of 0.63 eV, where 0.5 was allowed and predicting no change gives 1.03", "least_change_taken_as_resolved": "0.65 eV"}}, "failed": {"barrier for electrons": "an error in a change of 1.63 eV, against a bar of 0.50 and 1.60 for predicting no change"}}, "known_limit": "Against 12 measured cases on GaN and SiC, ten of this method's conduction edges were within about 0.8 eV, as often high as low. MgO's was about 3 eV too low, and that of an oxide of Al and Ti 1.5 eV too high. So a change in the barrier for electrons between insulators was no better than predicting none.", "caveats": ["By our own rule, a cell is partly crystallised if its cations' strongest Bragg peak is over half a perfect crystal's. Glassy ones have 0.15 to 0.4 of it, and some lie between.", "The hybrid's gaps of these glasses can miss those of real films by about 2 eV either way. Silica's is 9.9 eV against a measured 8.9 (Afanas'ev and Stesmans, 2000), and MgO's barriers on GaN are 2.3 eV for holes and 0.1 for electrons, against a measured 1.2 and 2.8 (Supardan and colleagues, 2019)."], "against_photoemission": "This very pair wasn't compared. In the check's TiO₂ on GaN, the insulator's conduction edge over the channel's valence edge is 0.53 eV above one group's measured value, and the barrier for holes is 0.34 eV above one group's measured value. This design may miss by another amount.", "quench_ps": 13.8, "partly_crystallised": false, "strongest_bragg_peak_of_the_cations": 0.271, "barriers_ev": {"electrons": 0.689, "holes": 0.727}, "r2scan_gap_at_one_k_point_ev": 2.307, "largest_force_left_ev_angstrom": 0.069, "structure_from_learned_potential": {"lattice_angstrom": [[9.567, 5.524, 0.0], [-9.567, 5.524, 0.0], [0.0, 0.0, 45.724]], "sites_fractional": [["Ga", 0.0007, 0.5022, 0.606], ["Ga", 0.1672, 0.8339, 0.6146], ["Ga", 0.9993, 0.0028, 0.6133], ["Ga", 0.1752, 0.3411, 0.6142], ["Ga", 0.3374, 0.6695, 0.6139], ["Ga", 0.3352, 0.1718, 0.6147], ["Ga", 0.5073, 0.5029, 0.6144], ["Ga", 0.6688, 0.8365, 0.6124], ["Ga", 0.5022, 0.0016, 0.6142], ["Ga", 0.6687, 0.3363, 0.6126], ["Ga", 0.8374, 0.6716, 0.6142], ["Ga", 0.8334, 0.1692, 0.6144], ["N", 0.1701, 0.6683, 0.5993], ["N", 0.3337, 0.0021, 0.6011], ["N", 0.1667, 0.1705, 0.6003], ["N", 0.342, 0.5061, 0.5995], ["N", 0.5006, 0.835, 0.5991], ["N", 0.5017, 0.3347, 0.5991], ["N", 0.6714, 0.671, 0.5995], ["N", 0.8344, 0.0049, 0.5988], ["N", 0.6686, 0.1691, 0.5997], ["N", 0.8359, 0.5047, 0.5982], ["N", 0.0034, 0.8373, 0.5998], ["N", 0.0028, 0.3349, 0.6002], ["Ga", 0.1692, 0.6688, 0.5561], ["Ga", 0.3337, 0.0008, 0.5577], ["Ga", 0.1668, 0.1669, 0.5574], ["Ga", 0.3353, 0.5012, 0.5571], ["Ga", 0.5002, 0.8337, 0.5568], ["Ga", 0.4996, 0.3334, 0.5569], ["Ga", 0.6669, 0.6669, 0.557], ["Ga", 0.8334, 0.0004, 0.5567], ["Ga", 0.6668, 0.1665, 0.5571], ["Ga", 0.8319, 0.5007, 0.5557], ["Ga", 0.0003, 0.8337, 0.5572], ["Ga", 0.0002, 0.3313, 0.5564], ["N", 0.0, 0.5, 0.5428], ["N", 0.1667, 0.8333, 0.5428], ["N", 0.0, 0.0, 0.5428], ["N", 0.1667, 0.3333, 0.5428], ["N", 0.3333, 0.6667, 0.5428], ["N", 0.3333, 0.1667, 0.5428], ["N", 0.5, 0.5, 0.5428], ["N", 0.6667, 0.8333, 0.5428], ["N", 0.5, 0.0, 0.5428], ["N", 0.6667, 0.3333, 0.5428], ["N", 0.8333, 0.6667, 0.5428], ["N", 0.8333, 0.1667, 0.5428], ["Ga", 0.0, 0.5, 0.5], ["Ga", 0.1667, 0.8333, 0.5], ["Ga", 0.0, 0.0, 0.5], ["Ga", 0.1667, 0.3333, 0.5], ["Ga", 0.3333, 0.6667, 0.5], ["Ga", 0.3333, 0.1667, 0.5], ["Ga", 0.5, 0.5, 0.5], ["Ga", 0.6667, 0.8333, 0.5], ["Ga", 0.5, 0.0, 0.5], ["Ga", 0.6667, 0.3333, 0.5], ["Ga", 0.8333, 0.6667, 0.5], ["Ga", 0.8333, 0.1667, 0.5], ["N", 0.1667, 0.6667, 0.486], ["N", 0.3333, 1.0, 0.486], ["N", 0.1667, 0.1667, 0.486], ["N", 0.3333, 0.5, 0.486], ["N", 0.5, 0.8333, 0.486], ["N", 0.5, 0.3333, 0.486], ["N", 0.6667, 0.6667, 0.486], ["N", 0.8333, 1.0, 0.486], ["N", 0.6667, 0.1667, 0.486], ["N", 0.8333, 0.5, 0.486], ["N", 0.0, 0.8333, 0.486], ["N", 1.0, 0.3333, 0.486], ["Ga", 0.1667, 0.6667, 0.4432], ["Ga", 0.3333, 1.0, 0.4432], ["Ga", 0.1667, 0.1667, 0.4432], ["Ga", 0.3333, 0.5, 0.4432], ["Ga", 0.5, 0.8333, 0.4432], ["Ga", 0.5, 0.3333, 0.4432], ["Ga", 0.6667, 0.6667, 0.4432], ["Ga", 0.8333, 1.0, 0.4432], ["Ga", 0.6667, 0.1667, 0.4432], ["Ga", 0.8333, 0.5, 0.4432], ["Ga", 0.0, 0.8333, 0.4432], ["Ga", 1.0, 0.3333, 0.4432], ["N", 0.0, 0.5, 0.4292], ["N", 0.1667, 0.8333, 0.4292], ["N", 0.0, 0.0, 0.4292], ["N", 0.1667, 0.3333, 0.4292], ["N", 0.3333, 0.6667, 0.4292], ["N", 0.3333, 0.1667, 0.4292], ["N", 0.5, 0.5, 0.4292], ["N", 0.6667, 0.8333, 0.4292], ["N", 0.5, 0.0, 0.4292], ["N", 0.6667, 0.3333, 0.4292], ["N", 0.8333, 0.6667, 0.4292], ["N", 0.8333, 0.1667, 0.4292], ["Ga", 0.0, 0.5, 0.3864], ["Ga", 0.1667, 0.8333, 0.3864], ["Ga", 0.0, 0.0, 0.3864], ["Ga", 0.1667, 0.3333, 0.3864], ["Ga", 0.3333, 0.6667, 0.3864], ["Ga", 0.3333, 0.1667, 0.3864], ["Ga", 0.5, 0.5, 0.3864], ["Ga", 0.6667, 0.8333, 0.3864], ["Ga", 0.5, 0.0, 0.3864], ["Ga", 0.6667, 0.3333, 0.3864], ["Ga", 0.8333, 0.6667, 0.3864], ["Ga", 0.8333, 0.1667, 0.3864], ["N", 0.1667, 0.6667, 0.3724], ["N", 0.3333, 1.0, 0.3724], ["N", 0.1667, 0.1667, 0.3724], ["N", 0.3333, 0.5, 0.3724], ["N", 0.5, 0.8333, 0.3724], ["N", 0.5, 0.3333, 0.3724], ["N", 0.6667, 0.6667, 0.3724], ["N", 0.8333, 1.0, 0.3724], ["N", 0.6667, 0.1667, 0.3724], ["N", 0.8333, 0.5, 0.3724], ["N", 0.0, 0.8333, 0.3724], ["N", 1.0, 0.3333, 0.3724], ["H", 0.3333, 1.0, 0.3501], ["H", 0.1667, 0.1667, 0.3501], ["H", 0.3333, 0.5, 0.3501], ["H", 0.5, 0.8333, 0.3501], ["H", 0.6667, 0.6667, 0.3501], ["H", 0.6667, 0.1667, 0.3501], ["H", 0.8333, 0.5, 0.3501], ["H", 0.0, 0.8333, 0.3501], ["H", 1.0, 0.3333, 0.3501], ["Ga", 0.9997, 0.5007, 0.9985], ["Ga", 0.1618, 0.8363, 0.0015], ["Ga", 0.9939, 0.9981, 0.0006], ["Ga", 0.1587, 0.3292, 0.002], ["Ga", 0.3308, 0.6659, 0.0004], ["Ga", 0.3311, 0.1704, 0.0009], ["Ga", 0.4974, 0.4997, 0.9996], ["Ga", 0.6615, 0.8358, 0.9992], ["Ga", 0.4951, 0.0016, 0.0009], ["Ga", 0.6646, 0.3337, 1.0], ["Ga", 0.8267, 0.6627, 0.9978], ["Ga", 0.829, 0.1675, 0.0012], ["N", 0.1647, 0.6698, 0.0136], ["N", 0.3303, 0.0028, 0.0147], ["N", 0.1613, 0.1635, 0.0144], ["N", 0.3294, 0.4962, 0.0142], ["N", 0.4948, 0.8339, 0.0141], ["N", 0.4985, 0.3341, 0.0146], ["N", 0.6636, 0.6697, 0.013], ["N", 0.8287, 0.9996, 0.0144], ["N", 0.6625, 0.1671, 0.0142], ["N", 0.8339, 0.501, 0.0133], ["N", 0.9909, 0.83, 0.0135], ["N", 0.9947, 0.3336, 0.0149], ["Ga", 0.1663, 0.6667, 0.0565], ["Ga", 0.3334, 0.0006, 0.0571], ["Ga", 0.1661, 0.166, 0.0571], ["Ga", 0.3336, 0.4996, 0.0568], ["Ga", 0.4997, 0.8334, 0.0567], ["Ga", 0.5002, 0.3336, 0.0568], ["Ga", 0.6668, 0.6674, 0.056], ["Ga", 0.8326, 0.9997, 0.0568], ["Ga", 0.6663, 0.1671, 0.0569], ["Ga", 0.834, 0.5006, 0.0561], ["Ga", 0.998, 0.8324, 0.0565], ["Ga", 0.9991, 0.3338, 0.0571], ["N", 0.0, 0.5, 0.0708], ["N", 0.1667, 0.8333, 0.0708], ["N", 0.0, 0.0, 0.0708], ["N", 0.1667, 0.3333, 0.0708], ["N", 0.3333, 0.6667, 0.0708], ["N", 0.3333, 0.1667, 0.0708], ["N", 0.5, 0.5, 0.0708], ["N", 0.6667, 0.8333, 0.0708], ["N", 0.5, 0.0, 0.0708], ["N", 0.6667, 0.3333, 0.0708], ["N", 0.8333, 0.6667, 0.0708], ["N", 0.8333, 0.1667, 0.0708], ["Ga", 0.0, 0.5, 0.1136], ["Ga", 0.1667, 0.8333, 0.1136], ["Ga", 0.0, 0.0, 0.1136], ["Ga", 0.1667, 0.3333, 0.1136], ["Ga", 0.3333, 0.6667, 0.1136], ["Ga", 0.3333, 0.1667, 0.1136], ["Ga", 0.5, 0.5, 0.1136], ["Ga", 0.6667, 0.8333, 0.1136], ["Ga", 0.5, 0.0, 0.1136], ["Ga", 0.6667, 0.3333, 0.1136], ["Ga", 0.8333, 0.6667, 0.1136], ["Ga", 0.8333, 0.1667, 0.1136], ["N", 0.1667, 0.6667, 0.1276], ["N", 0.3333, 1.0, 0.1276], ["N", 0.1667, 0.1667, 0.1276], ["N", 0.3333, 0.5, 0.1276], ["N", 0.5, 0.8333, 0.1276], ["N", 0.5, 0.3333, 0.1276], ["N", 0.6667, 0.6667, 0.1276], ["N", 0.8333, 1.0, 0.1276], ["N", 0.6667, 0.1667, 0.1276], ["N", 0.8333, 0.5, 0.1276], ["N", 0.0, 0.8333, 0.1276], ["N", 1.0, 0.3333, 0.1276], ["Ga", 0.1667, 0.6667, 0.1704], ["Ga", 0.3333, 1.0, 0.1704], ["Ga", 0.1667, 0.1667, 0.1704], ["Ga", 0.3333, 0.5, 0.1704], ["Ga", 0.5, 0.8333, 0.1704], ["Ga", 0.5, 0.3333, 0.1704], ["Ga", 0.6667, 0.6667, 0.1704], ["Ga", 0.8333, 1.0, 0.1704], ["Ga", 0.6667, 0.1667, 0.1704], ["Ga", 0.8333, 0.5, 0.1704], ["Ga", 0.0, 0.8333, 0.1704], ["Ga", 1.0, 0.3333, 0.1704], ["N", 0.0, 0.5, 0.1844], ["N", 0.1667, 0.8333, 0.1844], ["N", 0.0, 0.0, 0.1844], ["N", 0.1667, 0.3333, 0.1844], ["N", 0.3333, 0.6667, 0.1844], ["N", 0.3333, 0.1667, 0.1844], ["N", 0.5, 0.5, 0.1844], ["N", 0.6667, 0.8333, 0.1844], ["N", 0.5, 0.0, 0.1844], ["N", 0.6667, 0.3333, 0.1844], ["N", 0.8333, 0.6667, 0.1844], ["N", 0.8333, 0.1667, 0.1844], ["Ga", 0.0, 0.5, 0.2272], ["Ga", 0.1667, 0.8333, 0.2272], ["Ga", 0.0, 0.0, 0.2272], ["Ga", 0.1667, 0.3333, 0.2272], ["Ga", 0.3333, 0.6667, 0.2272], ["Ga", 0.3333, 0.1667, 0.2272], ["Ga", 0.5, 0.5, 0.2272], ["Ga", 0.6667, 0.8333, 0.2272], ["Ga", 0.5, 0.0, 0.2272], ["Ga", 0.6667, 0.3333, 0.2272], ["Ga", 0.8333, 0.6667, 0.2272], ["Ga", 0.8333, 0.1667, 0.2272], ["N", 0.1667, 0.6667, 0.2412], ["N", 0.3333, 1.0, 0.2412], ["N", 0.1667, 0.1667, 0.2412], ["N", 0.3333, 0.5, 0.2412], ["N", 0.5, 0.8333, 0.2412], ["N", 0.5, 0.3333, 0.2412], ["N", 0.6667, 0.6667, 0.2412], ["N", 0.8333, 1.0, 0.2412], ["N", 0.6667, 0.1667, 0.2412], ["N", 0.8333, 0.5, 0.2412], ["N", 0.0, 0.8333, 0.2412], ["N", 1.0, 0.3333, 0.2412], ["H", 0.3333, 1.0, 0.2635], ["H", 0.1667, 0.1667, 0.2635], ["H", 0.3333, 0.5, 0.2635], ["H", 0.5, 0.8333, 0.2635], ["H", 0.6667, 0.6667, 0.2635], ["H", 0.6667, 0.1667, 0.2635], ["H", 0.8333, 0.5, 0.2635], ["H", 0.0, 0.8333, 0.2635], ["H", 1.0, 0.3333, 0.2635], ["O", 0.0427, 0.5007, 0.9596], ["Ti", 0.3067, 0.2556, 0.9263], ["O", 0.1642, 0.9199, 0.7581], ["O", 0.1434, 0.7944, 0.6537], ["O", 0.329, 0.1962, 0.6538], ["O", 0.0007, 0.2676, 0.8679], ["O", 0.5879, 0.321, 0.8497], ["O", 0.4895, 0.0177, 0.9596], ["O", 0.7467, 0.7694, 0.9019], ["O", 0.3134, 0.2823, 0.8737], ["O", 0.6795, 0.8224, 0.7435], ["O", 0.5395, 0.9492, 0.9073], ["Ti", 0.1879, 0.4951, 0.9428], ["Ti", 0.0737, 0.4773, 0.8285], ["Ti", 0.983, 0.9233, 0.8316], ["O", 0.6834, 0.0973, 0.8588], ["O", 0.1484, 0.5151, 0.902], ["O", 0.2598, 0.0667, 0.9116], ["Ca", 0.9834, 0.4216, 0.7326], ["Ti", 0.1726, 0.6932, 0.8927], ["O", 0.2366, 0.4746, 0.8473], ["Ti", 0.3951, 0.515, 0.82], ["O", 0.562, 0.8099, 0.8618], ["Ti", 0.4917, 0.1414, 0.8308], ["O", 0.8117, 0.6455, 0.9571], ["O", 0.297, 0.4226, 0.9175], ["Ti", 0.1014, 0.7551, 0.7799], ["Ti", 0.0456, 0.2224, 0.7892], ["Ca", 0.6584, 0.1989, 0.6875], ["O", 0.9009, 0.0755, 0.7691], ["Ti", 0.5838, 0.6559, 0.7289], ["O", 0.1642, 0.5443, 0.6975], ["Ti", 0.2905, 0.3937, 0.751], ["O", 0.9019, 0.0133, 0.7085], ["O", 0.4183, 0.0583, 0.8702], ["O", 0.7022, 0.3648, 0.7565], ["O", 0.3087, 0.8166, 0.7699], ["O", 0.1212, 0.6095, 0.8028], ["O", 0.6721, 0.8586, 0.6527], ["Ti", 0.787, 0.5372, 0.7361], ["O", 0.8194, 0.0693, 0.9114], ["O", 0.957, 0.6217, 0.7561], ["O", 0.6103, 0.9889, 0.7713], ["O", 0.6741, 0.3546, 0.96], ["Ca", 0.9841, 0.8396, 0.6858], ["O", 0.9671, 0.5184, 0.8534], ["O", 0.3795, 0.2899, 0.7554], ["O", 0.3406, 0.6888, 0.6547], ["O", 0.8242, 0.4617, 0.7048], ["O", 0.0998, 0.3151, 0.7502], ["Ti", 0.206, 0.7268, 0.6837], ["Ti", 0.1826, 0.3646, 0.8829], ["O", 0.5051, 0.4456, 0.8066], ["Ti", 0.6919, 0.7519, 0.8668], ["O", 0.3032, 0.3743, 0.7054], ["O", 0.1016, 0.1877, 0.9108], ["Ti", 0.8344, 0.0981, 0.8705], ["Ti", 0.534, 0.4059, 0.8748], ["O", 0.0917, 0.9557, 0.8631], ["O", 0.485, 0.0887, 0.7333], ["O", 0.5398, 0.3291, 0.6972], ["Ti", 0.3003, 0.5148, 0.6813], ["Ti", 0.2834, 0.944, 0.7295], ["O", 0.2495, 0.3854, 0.7943], ["Ti", 0.7872, 0.0167, 0.7385], ["O", 0.6437, 0.8678, 0.9598], ["Ti", 0.6247, 0.1574, 0.758], ["O", 0.4059, 0.5747, 0.7479], ["Ti", 0.5178, 0.8546, 0.6775], ["Ti", 0.3565, 0.242, 0.6915], ["O", 0.3252, 0.126, 0.8283], ["Ti", 0.6857, 0.5008, 0.673], ["Ti", 0.9728, 0.1473, 0.9405], ["O", 0.8429, 0.1699, 0.6553], ["O", 0.8192, 0.1574, 0.9605], ["O", 0.5291, 0.5556, 0.8584], ["O", 0.5205, 0.4918, 0.9602], ["O", 0.8357, 0.6543, 0.6538], ["O", 0.4882, 0.6711, 0.6951], ["O", 0.2932, 0.7701, 0.8647], ["O", 0.6989, 0.3607, 0.6516], ["O", 0.7805, 0.1921, 0.7342], ["Ti", 0.3136, 0.9789, 0.9402], ["O", 0.6641, 0.9818, 0.6988], ["O", 0.2664, 0.8162, 0.921], ["Ti", 0.457, 0.8487, 0.7914], ["O", 0.733, 0.6383, 0.7071], ["O", 0.9747, 0.0068, 0.9594], ["O", 0.1623, 0.8875, 0.9626], ["O", 0.4504, 0.6837, 0.8053], ["O", 0.9632, 0.986, 0.653], ["O", 0.5423, 0.5047, 0.6538], ["Ti", 0.6544, 0.4806, 0.9404], ["Ti", 0.6487, 0.004, 0.9393], ["O", 0.4914, 0.3372, 0.9142], ["O", 0.4657, 0.9541, 0.8231], ["O", 0.1213, 0.7749, 0.7108], ["O", 0.8352, 0.9452, 0.8514], ["O", 0.3289, 0.6326, 0.9611], ["O", 0.2082, 0.3984, 0.6522], ["O", 0.9702, 0.3148, 0.8071], ["O", 0.6304, 0.5429, 0.7551], ["O", 0.1262, 0.3092, 0.9612], ["O", 0.2547, 0.0612, 0.7066], ["Ca", 0.9473, 0.8281, 0.9278], ["O", 0.7189, 0.5071, 0.8946], ["Ti", 0.4914, 0.9193, 0.8682], ["Ti", 0.8704, 0.5973, 0.8694], ["Ti", 0.5407, 0.369, 0.7755], ["O", 0.054, 0.0928, 0.8142], ["O", 0.0076, 0.7075, 0.8945], ["O", 0.8297, 0.7097, 0.8474], ["O", 0.5474, 0.2017, 0.7922], ["Ti", 0.2714, 0.0922, 0.8677], ["O", 0.5159, 0.9939, 0.6539], ["Ti", 0.8285, 0.0136, 0.6718], ["O", 0.0278, 0.8156, 0.8072], ["O", 0.3707, 0.8528, 0.7012], ["O", 0.3267, 0.1772, 0.9604]]}, "structure_after_r2scan": {"lattice_angstrom": [[9.567, 5.524, 0.0], [-9.567, 5.524, 0.0], [0.0, 0.0, 45.724]], "sites_fractional": [["Ga", 0.0003, 0.5006, 0.6066], ["Ga", 0.1662, 0.8307, 0.6144], ["Ga", 0.9982, 0.9998, 0.6133], ["Ga", 0.1743, 0.3383, 0.6144], ["Ga", 0.3366, 0.6668, 0.6139], ["Ga", 0.3343, 0.1691, 0.6145], ["Ga", 0.5059, 0.4999, 0.6144], ["Ga", 0.6674, 0.8336, 0.6123], ["Ga", 0.5013, 0.9989, 0.6146], ["Ga", 0.668, 0.3335, 0.6126], ["Ga", 0.836, 0.6681, 0.614], ["Ga", 0.8328, 0.1666, 0.6147], ["N", 0.1699, 0.6659, 0.5991], ["N", 0.3332, 0.9996, 0.6011], ["N", 0.1659, 0.168, 0.6003], ["N", 0.3409, 0.5034, 0.5996], ["N", 0.4998, 0.8329, 0.5991], ["N", 0.5011, 0.3326, 0.5991], ["N", 0.67, 0.6682, 0.5995], ["N", 0.8332, 0.0025, 0.5989], ["N", 0.6678, 0.1662, 0.5998], ["N", 0.8352, 0.5019, 0.5983], ["N", 0.0023, 0.8344, 0.5998], ["N", 0.0021, 0.3329, 0.6005], ["Ga", 0.169, 0.6684, 0.5561], ["Ga", 0.3337, 0.0005, 0.5578], ["Ga", 0.1666, 0.1667, 0.5574], ["Ga", 0.3352, 0.5009, 0.5572], ["Ga", 0.5001, 0.8336, 0.5569], ["Ga", 0.4996, 0.3333, 0.5569], ["Ga", 0.6667, 0.6666, 0.5571], ["Ga", 0.8332, 0.0003, 0.5568], ["Ga", 0.6666, 0.1661, 0.5572], ["Ga", 0.832, 0.5005, 0.5558], ["Ga", 0.0001, 0.8335, 0.5572], ["Ga", 0.0002, 0.3312, 0.5567], ["N", 0.0, 0.5, 0.5428], ["N", 0.1667, 0.8333, 0.5428], ["N", 0.0, 0.0, 0.5428], ["N", 0.1667, 0.3333, 0.5428], ["N", 0.3333, 0.6667, 0.5428], ["N", 0.3333, 0.1667, 0.5428], ["N", 0.5, 0.5, 0.5428], ["N", 0.6667, 0.8333, 0.5428], ["N", 0.5, 0.0, 0.5428], ["N", 0.6667, 0.3333, 0.5428], ["N", 0.8333, 0.6667, 0.5428], ["N", 0.8333, 0.1667, 0.5428], ["Ga", 0.0, 0.5, 0.5], ["Ga", 0.1667, 0.8333, 0.5], ["Ga", 0.0, 0.0, 0.5], ["Ga", 0.1667, 0.3333, 0.5], ["Ga", 0.3333, 0.6667, 0.5], ["Ga", 0.3333, 0.1667, 0.5], ["Ga", 0.5, 0.5, 0.5], ["Ga", 0.6667, 0.8333, 0.5], ["Ga", 0.5, 0.0, 0.5], ["Ga", 0.6667, 0.3333, 0.5], ["Ga", 0.8333, 0.6667, 0.5], ["Ga", 0.8333, 0.1667, 0.5], ["N", 0.1667, 0.6667, 0.486], ["N", 0.3333, 1.0, 0.486], ["N", 0.1667, 0.1667, 0.486], ["N", 0.3333, 0.5, 0.486], ["N", 0.5, 0.8333, 0.486], ["N", 0.5, 0.3333, 0.486], ["N", 0.6667, 0.6667, 0.486], ["N", 0.8333, 1.0, 0.486], ["N", 0.6667, 0.1667, 0.486], ["N", 0.8333, 0.5, 0.486], ["N", 0.0, 0.8333, 0.486], ["N", 1.0, 0.3333, 0.486], ["Ga", 0.1667, 0.6667, 0.4432], ["Ga", 0.3333, 1.0, 0.4432], ["Ga", 0.1667, 0.1667, 0.4432], ["Ga", 0.3333, 0.5, 0.4432], ["Ga", 0.5, 0.8333, 0.4432], ["Ga", 0.5, 0.3333, 0.4432], ["Ga", 0.6667, 0.6667, 0.4432], ["Ga", 0.8333, 1.0, 0.4432], ["Ga", 0.6667, 0.1667, 0.4432], ["Ga", 0.8333, 0.5, 0.4432], ["Ga", 0.0, 0.8333, 0.4432], ["Ga", 1.0, 0.3333, 0.4432], ["N", 0.0, 0.5, 0.4292], ["N", 0.1667, 0.8333, 0.4292], ["N", 0.0, 0.0, 0.4292], ["N", 0.1667, 0.3333, 0.4292], ["N", 0.3333, 0.6667, 0.4292], ["N", 0.3333, 0.1667, 0.4292], ["N", 0.5, 0.5, 0.4292], ["N", 0.6667, 0.8333, 0.4292], ["N", 0.5, 0.0, 0.4292], ["N", 0.6667, 0.3333, 0.4292], ["N", 0.8333, 0.6667, 0.4292], ["N", 0.8333, 0.1667, 0.4292], ["Ga", 0.0, 0.5, 0.3864], ["Ga", 0.1667, 0.8333, 0.3864], ["Ga", 0.0, 0.0, 0.3864], ["Ga", 0.1667, 0.3333, 0.3864], ["Ga", 0.3333, 0.6667, 0.3864], ["Ga", 0.3333, 0.1667, 0.3864], ["Ga", 0.5, 0.5, 0.3864], ["Ga", 0.6667, 0.8333, 0.3864], ["Ga", 0.5, 0.0, 0.3864], ["Ga", 0.6667, 0.3333, 0.3864], ["Ga", 0.8333, 0.6667, 0.3864], ["Ga", 0.8333, 0.1667, 0.3864], ["N", 0.1667, 0.6667, 0.3724], ["N", 0.3333, 1.0, 0.3724], ["N", 0.1667, 0.1667, 0.3724], ["N", 0.3333, 0.5, 0.3724], ["N", 0.5, 0.8333, 0.3724], ["N", 0.5, 0.3333, 0.3724], ["N", 0.6667, 0.6667, 0.3724], ["N", 0.8333, 1.0, 0.3724], ["N", 0.6667, 0.1667, 0.3724], ["N", 0.8333, 0.5, 0.3724], ["N", 0.0, 0.8333, 0.3724], ["N", 1.0, 0.3333, 0.3724], ["H", 0.3333, 1.0, 0.3501], ["H", 0.1667, 0.1667, 0.3501], ["H", 0.3333, 0.5, 0.3501], ["H", 0.5, 0.8333, 0.3501], ["H", 0.6667, 0.6667, 0.3501], ["H", 0.6667, 0.1667, 0.3501], ["H", 0.8333, 0.5, 0.3501], ["H", 0.0, 0.8333, 0.3501], ["H", 1.0, 0.3333, 0.3501], ["Ga", 0.0012, 0.5006, 0.9986], ["Ga", 0.1692, 0.837, 0.9999], ["Ga", 0.9952, 0.9968, 0.0011], ["Ga", 0.1591, 0.3268, 0.0013], ["Ga", 0.3318, 0.6622, 0.0002], ["Ga", 0.3317, 0.17, 0.0012], ["Ga", 0.5009, 0.499, 0.9993], ["Ga", 0.6628, 0.8333, 0.9995], ["Ga", 0.4963, 0.0001, 0.0014], ["Ga", 0.6666, 0.3337, 0.0003], ["Ga", 0.8308, 0.6628, 0.9976], ["Ga", 0.8298, 0.1663, 0.0009], ["N", 0.1675, 0.669, 0.0135], ["N", 0.3328, 0.004, 0.0147], ["N", 0.1611, 0.1626, 0.0148], ["N", 0.3309, 0.4931, 0.0139], ["N", 0.4958, 0.8314, 0.0141], ["N", 0.5006, 0.3338, 0.0146], ["N", 0.6675, 0.6692, 0.0132], ["N", 0.8296, 0.9985, 0.0144], ["N", 0.6642, 0.1663, 0.0143], ["N", 0.8357, 0.5008, 0.0135], ["N", 0.9976, 0.8305, 0.0128], ["N", 0.9956, 0.3327, 0.0147], ["Ga", 0.1666, 0.6668, 0.0563], ["Ga", 0.3332, 0.0006, 0.057], ["Ga", 0.1659, 0.1663, 0.0572], ["Ga", 0.3335, 0.4989, 0.0566], ["Ga", 0.4995, 0.8328, 0.0567], ["Ga", 0.5005, 0.3338, 0.0568], ["Ga", 0.6673, 0.6673, 0.056], ["Ga", 0.8325, 0.9996, 0.0568], ["Ga", 0.6665, 0.1672, 0.0569], ["Ga", 0.8343, 0.5006, 0.0561], ["Ga", 0.9992, 0.8322, 0.0561], ["Ga", 0.9992, 0.3337, 0.0569], ["N", 0.0, 0.5, 0.0708], ["N", 0.1667, 0.8333, 0.0708], ["N", 0.0, 0.0, 0.0708], ["N", 0.1667, 0.3333, 0.0708], ["N", 0.3333, 0.6667, 0.0708], ["N", 0.3333, 0.1667, 0.0708], ["N", 0.5, 0.5, 0.0708], ["N", 0.6667, 0.8333, 0.0708], ["N", 0.5, 0.0, 0.0708], ["N", 0.6667, 0.3333, 0.0708], ["N", 0.8333, 0.6667, 0.0708], ["N", 0.8333, 0.1667, 0.0708], ["Ga", 0.0, 0.5, 0.1136], ["Ga", 0.1667, 0.8333, 0.1136], ["Ga", 0.0, 0.0, 0.1136], ["Ga", 0.1667, 0.3333, 0.1136], ["Ga", 0.3333, 0.6667, 0.1136], ["Ga", 0.3333, 0.1667, 0.1136], ["Ga", 0.5, 0.5, 0.1136], ["Ga", 0.6667, 0.8333, 0.1136], ["Ga", 0.5, 0.0, 0.1136], ["Ga", 0.6667, 0.3333, 0.1136], ["Ga", 0.8333, 0.6667, 0.1136], ["Ga", 0.8333, 0.1667, 0.1136], ["N", 0.1667, 0.6667, 0.1276], ["N", 0.3333, 1.0, 0.1276], ["N", 0.1667, 0.1667, 0.1276], ["N", 0.3333, 0.5, 0.1276], ["N", 0.5, 0.8333, 0.1276], ["N", 0.5, 0.3333, 0.1276], ["N", 0.6667, 0.6667, 0.1276], ["N", 0.8333, 1.0, 0.1276], ["N", 0.6667, 0.1667, 0.1276], ["N", 0.8333, 0.5, 0.1276], ["N", 0.0, 0.8333, 0.1276], ["N", 1.0, 0.3333, 0.1276], ["Ga", 0.1667, 0.6667, 0.1704], ["Ga", 0.3333, 1.0, 0.1704], ["Ga", 0.1667, 0.1667, 0.1704], ["Ga", 0.3333, 0.5, 0.1704], ["Ga", 0.5, 0.8333, 0.1704], ["Ga", 0.5, 0.3333, 0.1704], ["Ga", 0.6667, 0.6667, 0.1704], ["Ga", 0.8333, 1.0, 0.1704], ["Ga", 0.6667, 0.1667, 0.1704], ["Ga", 0.8333, 0.5, 0.1704], ["Ga", 0.0, 0.8333, 0.1704], ["Ga", 1.0, 0.3333, 0.1704], ["N", 0.0, 0.5, 0.1844], ["N", 0.1667, 0.8333, 0.1844], ["N", 0.0, 0.0, 0.1844], ["N", 0.1667, 0.3333, 0.1844], ["N", 0.3333, 0.6667, 0.1844], ["N", 0.3333, 0.1667, 0.1844], ["N", 0.5, 0.5, 0.1844], ["N", 0.6667, 0.8333, 0.1844], ["N", 0.5, 0.0, 0.1844], ["N", 0.6667, 0.3333, 0.1844], ["N", 0.8333, 0.6667, 0.1844], ["N", 0.8333, 0.1667, 0.1844], ["Ga", 0.0, 0.5, 0.2272], ["Ga", 0.1667, 0.8333, 0.2272], ["Ga", 0.0, 0.0, 0.2272], ["Ga", 0.1667, 0.3333, 0.2272], ["Ga", 0.3333, 0.6667, 0.2272], ["Ga", 0.3333, 0.1667, 0.2272], ["Ga", 0.5, 0.5, 0.2272], ["Ga", 0.6667, 0.8333, 0.2272], ["Ga", 0.5, 0.0, 0.2272], ["Ga", 0.6667, 0.3333, 0.2272], ["Ga", 0.8333, 0.6667, 0.2272], ["Ga", 0.8333, 0.1667, 0.2272], ["N", 0.1667, 0.6667, 0.2412], ["N", 0.3333, 1.0, 0.2412], ["N", 0.1667, 0.1667, 0.2412], ["N", 0.3333, 0.5, 0.2412], ["N", 0.5, 0.8333, 0.2412], ["N", 0.5, 0.3333, 0.2412], ["N", 0.6667, 0.6667, 0.2412], ["N", 0.8333, 1.0, 0.2412], ["N", 0.6667, 0.1667, 0.2412], ["N", 0.8333, 0.5, 0.2412], ["N", 0.0, 0.8333, 0.2412], ["N", 1.0, 0.3333, 0.2412], ["H", 0.3333, 1.0, 0.2635], ["H", 0.1667, 0.1667, 0.2635], ["H", 0.3333, 0.5, 0.2635], ["H", 0.5, 0.8333, 0.2635], ["H", 0.6667, 0.6667, 0.2635], ["H", 0.6667, 0.1667, 0.2635], ["H", 0.8333, 0.5, 0.2635], ["H", 0.0, 0.8333, 0.2635], ["H", 1.0, 0.3333, 0.2635], ["O", 0.0411, 0.501, 0.9595], ["Ti", 0.3117, 0.2406, 0.9256], ["O", 0.1863, 0.9006, 0.7594], ["O", 0.1377, 0.7831, 0.653], ["O", 0.3272, 0.189, 0.6536], ["O", 0.9989, 0.2451, 0.8678], ["O", 0.5909, 0.3012, 0.8498], ["O", 0.4957, 0.005, 0.9607], ["O", 0.7691, 0.7531, 0.902], ["O", 0.3185, 0.265, 0.8746], ["O", 0.6806, 0.8038, 0.7443], ["O", 0.5115, 0.9452, 0.91], ["Ti", 0.1809, 0.4885, 0.9425], ["Ti", 0.0736, 0.4445, 0.8284], ["Ti", 0.987, 0.9011, 0.8317], ["O", 0.6851, 0.0817, 0.8606], ["O", 0.1384, 0.4843, 0.901], ["O", 0.2801, 0.0498, 0.9127], ["Ca", 0.9831, 0.4062, 0.7334], ["Ti", 0.1618, 0.6557, 0.8871], ["O", 0.2386, 0.4533, 0.848], ["Ti", 0.4001, 0.4956, 0.8218], ["O", 0.578, 0.8047, 0.8697], ["Ti", 0.4944, 0.1262, 0.8307], ["O", 0.8302, 0.6469, 0.9571], ["O", 0.2922, 0.4031, 0.9182], ["Ti", 0.1098, 0.7316, 0.7809], ["Ti", 0.0472, 0.1988, 0.789], ["Ca", 0.6607, 0.1939, 0.6877], ["O", 0.9028, 0.056, 0.7681], ["Ti", 0.5799, 0.6399, 0.7294], ["O", 0.1623, 0.537, 0.6979], ["Ti", 0.2911, 0.3819, 0.7524], ["O", 0.8944, 0.994, 0.708], ["O", 0.4199, 0.0396, 0.869], ["O", 0.7038, 0.3504, 0.7566], ["O", 0.3105, 0.7794, 0.777], ["O", 0.1078, 0.5665, 0.8013], ["O", 0.6672, 0.8494, 0.6527], ["Ti", 0.7888, 0.5232, 0.7362], ["O", 0.8131, 0.0483, 0.9118], ["O", 0.9611, 0.6075, 0.7559], ["O", 0.6123, 0.9732, 0.7696], ["O", 0.679, 0.3543, 0.9604], ["Ca", 0.9722, 0.827, 0.6856], ["O", 0.9921, 0.5136, 0.8553], ["O", 0.3783, 0.276, 0.7557], ["O", 0.339, 0.6811, 0.6547], ["O", 0.8249, 0.447, 0.7052], ["O", 0.1006, 0.3, 0.7508], ["Ti", 0.1978, 0.7164, 0.6837], ["Ti", 0.1808, 0.3419, 0.884], ["O", 0.5071, 0.4253, 0.8073], ["Ti", 0.7013, 0.7365, 0.8681], ["O", 0.3065, 0.3719, 0.7061], ["O", 0.1006, 0.1657, 0.911], ["Ti", 0.8338, 0.076, 0.8708], ["Ti", 0.542, 0.3903, 0.8756], ["O", 0.0937, 0.9426, 0.864], ["O", 0.4844, 0.0772, 0.7321], ["O", 0.5374, 0.3215, 0.6972], ["Ti", 0.2992, 0.5084, 0.6816], ["Ti", 0.2845, 0.9411, 0.7268], ["O", 0.2486, 0.3681, 0.7954], ["Ti", 0.7821, 1.0, 0.7389], ["O", 0.6442, 0.8563, 0.9595], ["Ti", 0.623, 0.1406, 0.7575], ["O", 0.4074, 0.5644, 0.7499], ["Ti", 0.5141, 0.846, 0.6774], ["Ti", 0.3544, 0.2381, 0.6911], ["O", 0.3272, 0.1112, 0.8284], ["Ti", 0.6787, 0.4926, 0.6727], ["Ti", 0.972, 0.135, 0.9404], ["O", 0.8373, 0.1606, 0.6556], ["O", 0.8132, 0.1435, 0.9603], ["O", 0.5348, 0.5402, 0.8595], ["O", 0.5434, 0.5074, 0.9604], ["O", 0.8286, 0.6462, 0.6535], ["O", 0.4843, 0.6639, 0.6961], ["O", 0.3024, 0.7511, 0.8631], ["O", 0.6949, 0.3538, 0.6517], ["O", 0.782, 0.1787, 0.7346], ["Ti", 0.3364, 0.9358, 0.9335], ["O", 0.6589, 0.9701, 0.6992], ["O", 0.2466, 0.7578, 0.919], ["Ti", 0.4703, 0.8304, 0.7934], ["O", 0.7293, 0.6222, 0.7069], ["O", 0.9771, 0.998, 0.9599], ["O", 0.1968, 0.8819, 0.9606], ["O", 0.4668, 0.669, 0.8089], ["O", 0.9586, 0.9779, 0.6527], ["O", 0.535, 0.4975, 0.6541], ["Ti", 0.6679, 0.4848, 0.9406], ["Ti", 0.6502, 0.9926, 0.9396], ["O", 0.501, 0.3367, 0.9152], ["O", 0.4839, 0.9414, 0.8243], ["O", 0.1153, 0.7702, 0.7099], ["O", 0.8383, 0.9256, 0.8509], ["O", 0.3266, 0.6194, 0.9613], ["O", 0.2064, 0.389, 0.6527], ["O", 0.9641, 0.279, 0.8085], ["O", 0.6307, 0.5273, 0.7551], ["O", 0.1087, 0.3013, 0.961], ["O", 0.2483, 0.0604, 0.707], ["Ca", 0.9793, 0.8271, 0.9282], ["O", 0.728, 0.4904, 0.8933], ["Ti", 0.4922, 0.9031, 0.8689], ["Ti", 0.8771, 0.5837, 0.8683], ["Ti", 0.5411, 0.3529, 0.7752], ["O", 0.0563, 0.0658, 0.8128], ["O", 0.0125, 0.6966, 0.8925], ["O", 0.8331, 0.693, 0.8459], ["O", 0.5463, 0.1839, 0.7915], ["Ti", 0.2751, 0.0764, 0.8678], ["O", 0.5137, 0.9873, 0.6542], ["Ti", 0.8237, 0.0033, 0.6719], ["O", 0.0442, 0.7943, 0.8091], ["O", 0.3634, 0.8433, 0.7009], ["O", 0.318, 0.2034, 0.9623]]}, "definitions": "The barrier for holes is the channel's valence edge less the insulator's, and that for electrons is the insulator's conduction edge less the channel's. By our own rule, the glass's valence edge passes over one filled level for every 20 anions, which in oxides usually puts it 0.2 to 0.7 eV under the highest, and with nitrogen can put it further. Its conduction edge passes over up to as many empty levels that are spread over fewer than ten atoms.", "run_times": ["r²SCAN and HSE06 on the channel's crystal (4 atoms): 11 s on 16 vCPUs (Intel Xeon).", "melt, quench and vibrations of the glass with PET-MAD, 6 runs (107 atoms): 1,808 to 2,379 s each on 4 vCPUs (AMD EPYC).", "r²SCAN relaxation of the glass in the DFT code, 6 runs (107 atoms): 238 to 727 s each on 16 vCPUs (Intel Xeon).", "levels of the glass in the DFT code, once with HSE06 and twice with dielectric-dependent PBE0, 6 runs (107 atoms): 481 to 1,075 s each on 16 vCPUs (Intel Xeon).", "melt and quench of the insulator on the channel with PET-MAD, 10 runs (287 atoms): 1,204 to 1,695 s each on 16 vCPUs (AMD EPYC).", "r²SCAN relaxation of the stack in the DFT code, 10 runs (377 atoms): 394 to 1,107 s each on 16 vCPUs (Intel Xeon)."]}